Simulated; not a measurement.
{"material": "LaScO₃/LaSc₀.₂₅In₀.₇₅O₃ on LaSc₀.₂₅In₀.₇₅O₃(001)", "family": "junctions of perovskite oxides", "design": {"substrate": "LaSc0.25In0.75O3", "face": "001", "first": "LaScO3", "second": "LaSc0.25In0.75O3"}, "junction": "LaScO₃/LaSc₀.₂₅In₀.₇₅O₃ on LaSc₀.₂₅In₀.₇₅O₃(001)", "structure": "perovskite", "substrate": "LaSc₀.₂₅In₀.₇₅O₃", "face": "(001)", "method": {"program": "dft", "version": "0.2.0 for most permittivities and relaxations of superlattices", "settings": "PAW at 520 eV. Each layer is relaxed in r²SCAN as a strained bulk crystal. Its band edges are those of a dielectric-dependent hybrid, which is PBE0 with its share of exact exchange set once to the inverse of the layer's electronic permittivity in r²SCAN. r²SCAN adds the shifts from a finer k-mesh and from spin–orbit coupling. The potentials at the atoms of an r²SCAN superlattice line up the two layers, whose middles are held while the interfaces relax, and the barriers are the mean of its two interfaces'."}, "check_against_measurements": {"summary": "The barrier for holes was compared with five measured junctions (Schafranek et al., 2011; Treske et al., 2015; Baniecki et al., 2017; Kim et al., 2019; Hoffmann et al., 2026), which are too few for a verdict. Two of the five are photoemission values that their authors think 0.3 and 0.4 eV too small, and two more junctions were left out since laboratories disagree. Its mean error was 0.58 eV in a value, more than the measured values' mean size of 0.34 eV, and 0.43 eV in a change between two junctions, which beats predicting no change (0.73 eV) only through one of the five. Two barriers calculated as 1.1 eV were measured as 0.16 and 0.30 eV, and one calculated as −0.54 eV as 0.15 eV. HSE06, which hadn't been chosen beforehand, did better on the same five, with 0.37 eV in a value and 0.16 eV in a change. The barrier for electrons did worse than predicting no change, with a mean error of 1.2 eV on six junctions, whose values were derived from valence offsets and gaps, or from tunnelling fits that their authors call underestimates (Kim et al., 2017 and 2019; Cho et al., 2021). Alloys and the gaps are unchecked.", "properties": {"barrier for holes": {"bar": "missed, with too few cases, an error in a change of 0.43 eV, against a bar of 0.35 and 0.73 for predicting no change, and an error in a value of 0.58 eV, against a bar of 0.17", "least_change_taken_as_resolved": "0.75 eV"}}, "failed": {"barrier for electrons": "an error in a change of 0.83 eV, against a bar of 0.13 and 0.27 for predicting no change"}}, "warnings": "An alloy is one small ordered cell, the interfaces are undoped, and the atoms don't vibrate. Whether a layer could be grown, or would relax its strain, separate or take another structure, is untested. Each bulk layer keeps a centre of inversion, so a ferroelectric is calculated unpolarised. The superlattice's free planes can polarise. In five junctions with a titanate, barring their moves in the plane changed the r²SCAN line-up by up to 0.05 eV. Relaxed in the DFT code's r²SCAN, eleven alloys' lattice constants lay from 0.1% below to 0.8% above the interpolated ones, so an alloy's strains can be out by that much. Two B cations in equal amounts are in rock-salt order, whose gap may be far from a random alloy's. The layers share an AO plane at one interface and a BO₂ plane at the other, and the barriers are the mean of the two. Those planes leave no charge even where the cations' valences differ, so any electron gas is left out.", "definitions": "The barrier for electrons is the second layer's conduction edge less the first's, and that for holes is the first's valence edge less the second's. Of the four methods, the last is the result, and the only one that the check against measurements speaks of. The substrate only sets the lattice in the plane. Strain is positive under tension, against a lattice that in an alloy is interpolated linearly between calculated ones.", "barriers_from_the_first_layer_into_the_second_eV": {"r²SCAN": {"electrons": -0.155, "holes": -0.114}, "HSE06": {"electrons": -0.592, "holes": -0.156}, "dielectric-dependent hybrid": {"electrons": -0.556, "holes": -0.115}, "that hybrid with spin–orbit coupling": {"electrons": -0.559, "holes": -0.098}}, "calculated_alignment": "between straddling and staggered, as one barrier is under 0.1 eV", "layers": [{"material": "LaScO₃", "is_an_ordered_model_of_an_alloy": false, "strains_along_the_cell_vectors_in_the_plane_percent": [1.38, 1.38], "principal_strains_in_the_plane_percent": [1.38, 1.38], "strain_along_the_growth_percent": -1.19, "mean_bonds_A": {"Sc–O": 2.118}, "mean_B_O_B_angles_degrees": {"in the plane": 149.7, "across the plane": 145.8}, "electronic_permittivity_r2scan": 4.63, "share_of_exact_exchange": 0.216, "orbitals_of_the_edges_r2scan": {"valence": {"O 2p": 0.976, "La 5p": 0.006, "La 5d": 0.01}, "conduction": {"O 2p": 0.02, "Sc 3d": 0.629, "La 5d": 0.095, "La 4f": 0.255}}, "gap_eV": {"r²SCAN": 4.376, "HSE06": 5.706, "dielectric-dependent hybrid": 6.104, "that hybrid with spin–orbit coupling": 6.09}, "structure_before_relaxing_A": {"symbols": ["O", "O", "O", "O", "O", "O", "O", "O", "O", "O", "O", "O", "Sc", "Sc", "Sc", "Sc", "La", "La", "La", "La"], "cell": [[5.812, 0.0, 0.0], [0.0, 5.812, 0.0], [0.0, 0.0, 8.040702]], "positions": [[1.3077, 1.5983, -0.201035], [4.2137, 1.3077, 0.201035], [1.5983, 4.5043, -0.201035], [4.5043, 4.2137, 0.201035], [0.290575, 0.0, 2.010176], [2.615425, 2.906, 2.010176], [1.3077, 1.5983, 4.221386], [4.2137, 1.3077, 3.819317], [1.5983, 4.5043, 4.221386], [4.5043, 4.2137, 3.819317], [-0.290575, 0.0, 6.030527], [3.196575, 2.906, 6.030527], [0.0, 0.0, 0.0], [2.906, 2.906, 0.0], [0.0, 0.0, 4.020351], [2.906, 2.906, 4.020351], [2.906, 0.0, 2.010176], [0.0, 2.906, 2.010176], [2.906, 0.0, 6.030527], [0.0, 2.906, 6.030527]]}, "structure_after_relaxing_A": {"symbols": ["O", "O", "O", "O", "O", "O", "O", "O", "O", "O", "O", "O", "Sc", "Sc", "Sc", "Sc", "La", "La", "La", "La"], "cell": [[5.812, 0.0, 0.0], [0.0, 5.812, 0.0], [0.0, 0.0, 8.010681]], "positions": [[1.198196, 1.717703, 7.592056], [4.104196, 1.188297, 0.418624], [1.707804, 4.623703, 7.592056], [4.613804, 4.094297, 0.418624], [0.584795, 0.195125, 2.00267], [2.321205, 3.101125, 2.00267], [1.198196, 1.717703, 4.423965], [4.104196, 1.188297, 3.586716], [1.707804, 4.623703, 4.423965], [4.613804, 4.094297, 3.586716], [5.227205, -0.195125, 6.00801], [3.490795, 2.710875, 6.00801], [0.0, -0.0, -0.0], [2.906, 2.906, -0.0], [0.0, -0.0, 4.00534], [2.906, 2.906, 4.00534], [2.954974, -0.242173, 2.00267], [-0.048974, 2.663827, 2.00267], [2.857026, 0.242173, 6.00801], [0.048974, 3.148173, 6.00801]]}}, {"material": "LaSc₀.₂₅In₀.₇₅O₃", "is_an_ordered_model_of_an_alloy": true, "strains_along_the_cell_vectors_in_the_plane_percent": [0.0, 0.0], "principal_strains_in_the_plane_percent": [0.0, 0.0], "strain_along_the_growth_percent": -0.02, "mean_bonds_A": {"In–O": 2.166, "Sc–O": 2.113}, "mean_B_O_B_angles_degrees": {"in the plane": 146.2, "across the plane": 143.6}, "electronic_permittivity_r2scan": 4.49, "share_of_exact_exchange": 0.222, "orbitals_of_the_edges_r2scan": {"valence": {"O 2p": 0.926, "In 4d": 0.055, "La 5d": 0.008, "La 4f": 0.008}, "conduction": {"O 2s": 0.233, "O 2p": 0.151, "In 5s": 0.308, "Sc 4s": 0.016, "La 5s": 0.021, "La 6s": 0.223, "La 5d": 0.009, "La 4f": 0.03}}, "gap_eV": {"r²SCAN": 4.107, "HSE06": 4.959, "dielectric-dependent hybrid": 5.433, "that hybrid with spin–orbit coupling": 5.433}, "structure_before_relaxing_A": {"symbols": ["O", "O", "O", "O", "O", "O", "O", "O", "O", "O", "O", "O", "In", "In", "In", "Sc", "La", "La", "La", "La"], "cell": [[5.812, 0.0, 0.0], [0.0, 5.812, 0.0], [0.0, 0.0, 8.22]], "positions": [[1.3077, 1.5983, -0.205485], [4.2137, 1.3077, 0.205485], [1.5983, 4.5043, -0.205485], [4.5043, 4.2137, 0.205485], [0.290621, 0.0, 2.055], [2.615379, 2.906, 2.055], [1.3077, 1.5983, 4.315485], [4.2137, 1.3077, 3.904515], [1.5983, 4.5043, 4.315485], [4.5043, 4.2137, 3.904515], [-0.290621, 0.0, 6.165], [3.196621, 2.906, 6.165], [0.0, 0.0, 0.0], [2.906, 2.906, 0.0], [0.0, 0.0, 4.11], [2.906, 2.906, 4.11], [2.906, 0.0, 2.055], [0.0, 2.906, 2.055], [2.906, 0.0, 6.165], [0.0, 2.906, 6.165]]}, "structure_after_relaxing_A": {"symbols": ["O", "O", "O", "O", "O", "O", "O", "O", "O", "O", "O", "O", "In", "In", "In", "Sc", "La", "La", "La", "La"], "cell": [[5.812, 0.0, 0.0], [0.0, 5.812, 0.0], [0.000669, -0.008532, 8.218072]], "positions": [[1.156881, 1.740606, 7.717512], [4.061783, 1.157827, 0.488512], [1.750886, 4.645641, 7.729559], [4.655788, 4.062862, 0.500559], [0.645587, 0.23479, 2.057434], [2.283894, 3.131298, 2.093549], [1.205578, 1.747999, 4.56171], [4.062163, 1.196818, 3.643322], [1.750505, 4.60665, 4.57475], [4.607091, 4.055469, 3.656362], [5.167081, -0.243322, 6.160637], [3.528775, 2.67217, 6.124522], [-0.0, 0.0, -0.0], [2.906, 2.906, -0.0], [0.000334, -0.004266, 4.109036], [2.906334, 2.901734, 4.109036], [2.982206, -0.268828, 2.069669], [-0.061891, 2.641555, 2.076787], [2.830462, 0.260296, 6.148403], [0.06256, 3.161913, 6.141285]]}}], "superlattice": {"thicknesses_A": {"LaSc₀.₂₅In₀.₇₅O₃": 22.6, "LaScO₃": 26.0}, "atoms_held": [1, 3, 6, 8, 11, 14, 17, 20, 23, 26, 29, 31, 34, 36, 39, 42, 45, 48, 51, 53, 56, 59, 63, 66, 70, 73, 76, 79, 82, 85, 89, 92, 95, 98, 102, 105, 108, 111, 115, 118], "structure_before_relaxing_A": {"symbols": ["O", "O", "O", "O", "O", "O", "O", "O", "O", "O", "O", "O", "O", "O", "O", "O", "O", "O", "O", "O", "O", "O", "O", "O", "O", "O", "O", "O", "O", "O", "O", "O", "O", "In", "In", "In", "In", "In", "In", "In", "In", "Sc", "Sc", "Sc", "La", "La", "La", "La", "La", "La", "La", "La", "La", "La", "La", "O", "O", "O", "O", "O", "O", "O", "O", "O", "O", "O", "O", "O", "O", "O", "O", "O", "O", "O", "O", "O", "O", "O", "O", "O", "O", "O", "O", "O", "O", "O", "O", "O", "O", "O", "O", "O", "O", "O", "Sc", "Sc", "Sc", "Sc", "Sc", "Sc", "Sc", "Sc", "Sc", "Sc", "Sc", "Sc", "Sc", "La", "La", "La", "La", "La", "La", "La", "La", "La", "La", "La", "La", "La"], "cell": [[5.812, 0.0, 0.0], [0.0, 5.812, 0.0], [0.00184, -0.023463, 48.634411]], "positions": [[1.158052, 1.725675, 48.133851], [1.156881, 1.740606, 7.717512], [1.15755, 1.732074, 15.935584], [4.062452, 1.149295, 8.706584], [4.063121, 1.140763, 16.924656], [1.752057, 4.63071, 48.145898], [1.750886, 4.645641, 7.729559], [1.751555, 4.637109, 15.947631], [4.656457, 4.05433, 8.718631], [4.657126, 4.045798, 16.936703], [0.645587, 0.23479, 2.057434], [0.646256, 0.226258, 10.275506], [0.646925, 0.217726, 18.493578], [2.283894, 3.131298, 2.093549], [2.284563, 3.122766, 10.311621], [2.285232, 3.114234, 18.529693], [1.205578, 1.747999, 4.56171], [1.206247, 1.739467, 12.779782], [1.206916, 1.730935, 20.997854], [4.062163, 1.196818, 3.643322], [4.062832, 1.188286, 11.861394], [4.063501, 1.179754, 20.079466], [1.750505, 4.60665, 4.57475], [1.751174, 4.598118, 12.792822], [1.751843, 4.589586, 21.010894], [4.607091, 4.055469, 3.656362], [4.60776, 4.046937, 11.874434], [4.608429, 4.038405, 20.092506], [5.167081, 5.568678, 6.160637], [5.16775, 5.560146, 14.378709], [3.528775, 2.67217, 6.124522], [3.529444, 2.663638, 14.342594], [3.530113, 2.655106, 22.560666], [0.0, 0.0, 0.0], [0.000669, 5.803468, 8.218072], [0.001338, 5.794936, 16.436144], [2.906669, 2.897468, 8.218072], [2.907338, 2.888936, 16.436144], [0.000334, 5.807734, 4.109036], [0.001003, 5.799202, 12.327108], [0.001672, 5.79067, 20.54518], [2.906334, 2.901734, 4.109036], [2.907003, 2.893202, 12.327108], [2.907672, 2.88467, 20.54518], [2.982206, 5.543172, 2.069669], [2.982875, 5.53464, 10.287741], [2.983544, 5.526108, 18.505813], [5.750109, 2.641555, 2.076787], [5.750778, 2.633023, 10.294859], [5.751447, 2.624491, 18.512931], [2.830462, 0.260296, 6.148403], [2.831131, 0.251764, 14.366475], [0.06256, 3.161913, 6.141285], [0.063229, 3.153381, 14.359357], [0.063898, 3.144849, 22.577429], [1.200036, 1.69424, 24.183744], [1.200036, 1.69424, 32.194425], [1.200036, 1.69424, 40.205106], [4.106036, 1.164834, 25.020993], [4.106036, 1.164834, 33.031674], [4.106036, 1.164834, 41.042355], [4.104196, 1.188297, 0.418624], [1.709644, 4.60024, 24.183744], [1.709644, 4.60024, 32.194425], [1.709644, 4.60024, 40.205106], [4.615644, 4.070834, 25.020993], [4.615644, 4.070834, 33.031674], [4.615644, 4.070834, 41.042355], [4.613804, 4.094297, 0.418624], [0.586635, 0.171662, 26.605039], [0.586635, 0.171662, 34.61572], [0.586635, 0.171662, 42.626401], [2.323045, 3.077662, 26.605039], [2.323045, 3.077662, 34.61572], [2.323045, 3.077662, 42.626401], [1.200036, 1.69424, 29.026334], [1.200036, 1.69424, 37.037015], [1.200036, 1.69424, 45.047696], [4.106036, 1.164834, 28.189085], [4.106036, 1.164834, 36.199766], [4.106036, 1.164834, 44.210447], [1.709644, 4.60024, 29.026334], [1.709644, 4.60024, 37.037015], [1.709644, 4.60024, 45.047696], [4.615644, 4.070834, 28.189085], [4.615644, 4.070834, 36.199766], [4.615644, 4.070834, 44.210447], [5.229045, 5.593412, 22.599698], [5.229045, 5.593412, 30.610379], [5.229045, 5.593412, 38.62106], [5.229045, 5.593412, 46.631741], [3.492635, 2.687412, 30.610379], [3.492635, 2.687412, 38.62106], [3.492635, 2.687412, 46.631741], [0.00184, 5.788537, 24.602369], [0.00184, 5.788537, 32.61305], [0.00184, 5.788537, 40.623731], [2.90784, 2.882537, 24.602369], [2.90784, 2.882537, 32.61305], [2.90784, 2.882537, 40.623731], [2.906, 2.906, 0.0], [0.00184, 5.788537, 28.607709], [0.00184, 5.788537, 36.61839], [0.00184, 5.788537, 44.629071], [2.90784, 2.882537, 28.607709], [2.90784, 2.882537, 36.61839], [2.90784, 2.882537, 44.629071], [2.956814, 5.546364, 26.605039], [2.956814, 5.546364, 34.61572], [2.956814, 5.546364, 42.626401], [5.764866, 2.640364, 26.605039], [5.764866, 2.640364, 34.61572], [5.764866, 2.640364, 42.626401], [2.858866, 0.21871, 22.599698], [2.858866, 0.21871, 30.610379], [2.858866, 0.21871, 38.62106], [2.858866, 0.21871, 46.631741], [0.050814, 3.12471, 30.610379], [0.050814, 3.12471, 38.62106], [0.050814, 3.12471, 46.631741]]}, "structure_after_relaxing_A": {"symbols": ["O", "O", "O", "O", "O", "O", "O", "O", "O", "O", "O", "O", "O", "O", "O", "O", "O", "O", "O", "O", "O", "O", "O", "O", "O", "O", "O", "O", "O", "O", "O", "O", "O", "In", "In", "In", "In", "In", "In", "In", "In", "Sc", "Sc", "Sc", "La", "La", "La", "La", "La", "La", "La", "La", "La", "La", "La", "O", "O", "O", "O", "O", "O", "O", "O", "O", "O", "O", "O", "O", "O", "O", "O", "O", "O", "O", "O", "O", "O", "O", "O", "O", "O", "O", "O", "O", "O", "O", "O", "O", "O", "O", "O", "O", "O", "O", "Sc", "Sc", "Sc", "Sc", "Sc", "Sc", "Sc", "Sc", "Sc", "Sc", "Sc", "Sc", "Sc", "La", "La", "La", "La", "La", "La", "La", "La", "La", "La", "La", "La", "La"], "cell": [[5.812, 0.0, 0.0], [0.0, 5.812, 0.0], [0.00184, -0.023463, 48.634411]], "positions": [[1.199954, 1.74269, 48.227181], [1.156881, 1.740606, 7.717512], [1.159046, 1.730927, 15.935427], [4.062452, 1.149295, 8.706584], [4.064204, 1.141463, 16.930598], [1.760644, 4.599104, 48.21277], [1.750886, 4.645641, 7.729559], [1.750727, 4.635968, 15.947375], [4.656457, 4.05433, 8.718631], [4.657281, 4.046496, 16.942771], [0.635881, 0.2273, 2.071856], [0.646256, 0.226258, 10.275506], [0.647844, 0.218781, 18.497236], [2.30463, 3.124699, 2.072395], [2.284563, 3.122766, 10.311621], [2.286385, 3.11556, 18.533006], [1.202793, 1.755327, 4.554918], [1.206247, 1.739467, 12.779782], [1.207721, 1.734831, 21.002685], [4.059805, 1.199322, 3.645747], [4.062832, 1.188286, 11.861394], [4.06128, 1.174359, 20.094028], [1.75148, 4.611761, 4.570048], [1.751174, 4.598118, 12.792822], [1.760113, 4.593947, 21.014051], [4.606779, 4.059099, 3.649412], [4.60776, 4.046937, 11.874434], [4.616564, 4.03236, 20.108836], [5.166191, 5.570289, 6.162556], [5.16775, 5.560146, 14.378709], [3.528818, 2.673991, 6.1226], [3.529444, 2.663638, 14.342594], [3.504406, 2.679021, 22.573215], [-0.000572, 0.000938, 0.029767], [0.000669, 5.803468, 8.218072], [0.00175, 5.795372, 16.437958], [2.906669, 2.897468, 8.218072], [2.907832, 2.889508, 16.43829], [-0.004588, 5.812125, 4.115395], [0.001003, 5.799202, 12.327108], [0.008462, 5.789251, 20.550769], [2.907606, 2.906284, 4.10109], [2.907003, 2.893202, 12.327108], [2.905554, 2.883175, 20.551789], [2.977569, 5.554194, 2.068353], [2.982875, 5.53464, 10.287741], [2.98486, 5.526172, 18.513023], [5.761861, 2.652107, 2.069845], [5.750778, 2.633023, 10.294859], [5.752535, 2.624517, 18.519688], [2.829494, 0.263375, 6.147002], [2.831131, 0.251764, 14.366475], [0.062236, 3.162478, 6.140624], [0.063229, 3.153381, 14.359357], [0.05475, 3.133718, 22.585678], [1.204085, 1.696226, 24.168744], [1.200036, 1.69424, 32.194425], [1.200434, 1.69548, 40.205275], [4.111104, 1.172723, 25.019706], [4.106036, 1.164834, 33.031674], [4.10649, 1.166054, 41.041272], [4.055249, 1.198408, 0.4857], [1.712481, 4.604181, 24.178941], [1.709644, 4.60024, 32.194425], [1.709606, 4.600887, 40.206986], [4.615449, 4.075817, 25.017501], [4.615644, 4.070834, 33.031674], [4.615405, 4.072758, 41.042114], [4.610485, 4.058108, 0.484762], [0.588107, 0.176483, 26.600664], [0.586635, 0.171662, 34.61572], [0.588576, 0.176768, 42.625548], [2.325748, 3.079162, 26.59567], [2.323045, 3.077662, 34.61572], [2.324114, 3.07949, 42.630744], [1.200189, 1.696792, 29.023422], [1.200036, 1.69424, 37.037015], [1.202951, 1.695118, 45.057453], [4.106452, 1.16631, 28.186608], [4.106036, 1.164834, 36.199766], [4.111168, 1.17492, 44.205336], [1.710711, 4.602345, 29.02112], [1.709644, 4.60024, 37.037015], [1.709232, 4.603309, 45.046914], [4.616291, 4.072961, 28.185206], [4.615644, 4.070834, 36.199766], [4.612248, 4.077786, 44.204143], [5.210217, 5.583832, 22.609312], [5.230097, 5.593636, 30.608478], [5.229045, 5.593412, 38.62106], [5.206428, 5.582727, 46.610668], [3.491979, 2.687756, 30.607934], [3.492635, 2.687412, 38.62106], [3.500946, 2.682021, 46.651113], [0.002602, 5.792901, 24.60078], [0.00184, 5.788537, 32.61305], [0.002227, 5.790789, 40.623265], [2.912352, 2.888083, 24.588787], [2.90784, 2.882537, 32.61305], [2.907541, 2.883703, 40.625464], [2.905638, 2.906174, 0.041674], [0.002341, 5.790769, 28.604701], [0.00184, 5.788537, 36.61839], [0.001183, 5.792186, 44.622702], [2.908245, 2.884016, 28.60276], [2.90784, 2.882537, 36.61839], [2.912766, 2.887227, 44.636853], [2.958826, 5.548551, 26.599967], [2.956814, 5.546364, 34.61572], [2.958647, 5.54812, 42.626595], [5.764843, 2.644469, 26.599374], [5.764866, 2.640364, 34.61572], [5.764552, 2.644729, 42.626552], [2.8499, 0.230431, 22.592697], [2.858822, 0.219468, 30.608412], [2.858866, 0.21871, 38.62106], [2.847685, 0.230335, 46.631554], [0.051293, 3.125083, 30.608602], [0.050814, 3.12471, 38.62106], [0.055501, 3.132945, 46.637345]]}}, "run_times": ["r²SCAN relaxation of a strained layer in the DFT code, 4 runs (20 atoms): 33 to 96 s each on 16 vCPUs (AMD EPYC, Intel Xeon).", "r²SCAN bands and permittivity of a strained layer in the DFT code, 2 runs (20 atoms): 111 to 158 s each on 16 vCPUs (Intel Xeon).", "r²SCAN, HSE06, dielectric-dependent hybrid and spin–orbit levels of a strained layer in the DFT code, 2 runs (20 atoms): 187 to 202 s each on 16 vCPUs (AMD EPYC).", "r²SCAN relaxation of the superlattice (120 atoms): 346 s on 16 vCPUs (Intel Xeon)."]}